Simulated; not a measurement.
{"formula": "BaAgScS3", "space_group": "Pnma", "property": "point defect", "of": {"defect": "K on Ba's site"}, "method": {"name": "r²SCAN supercell at one k-point, searched from several starting structures in PBEsol, corrected for its size, and set against HSE06's band edges", "program": "VASP 6.6.1, with our DFT code for the band edges and the permittivity, and pydefect 0.10.1 for the correction", "known_error": "Twenty-four acceptors' levels were 0.26 eV from measured ones on average, and mostly too deep; formation energies were 0.5 eV off for Schottky and Frenkel pairs, nearly all in halides, and a like calculation of neutral oxygen vacancies was 0.8 eV off."}, "notes": ["Charges from +1 to −1 were calculated, in a supercell of 72 atoms whose images lie 10.1 Å apart. There, at one mean-value k-point, away from Γ, VASP relaxed ten defect structures with PBEsol, and then, with r²SCAN, the best at each charge that the defect held. A relaxation stops, often at its first step in the second functional, once it is predicted to gain under 4 meV more in the first or 8 meV in the second, and that gain is counted. One that runs out of steps may have up to 50 meV left. The size correction (after Kumagai and Oba) uses a static permittivity of 13 to 20 by axis.", "Only the nearest neighbours are listed, so longer bonds may be left out.", "The remaining notes are on the crystal's structure and ground state.", "r²SCAN puts Cu's and Ag's filled d levels too high, so such a compound's gap is typically 0.6 to 1.1 eV too narrow, and can close."], "caution": "Some of these results are doubtful; see the notes after them.", "structure": {"cell": {"a": 13.721, "b": 4.006, "c": 10.132}, "sites": [["Ag", "4c", 0.0047, 0.25, 0.0959], ["Ba", "4c", 0.2651, 0.25, 0.5464], ["Sc", "4c", 0.4837, 0.25, 0.838], ["S", "4c", 0.1073, 0.25, 0.8612], ["S", "4c", 0.136, 0.25, 0.2666], ["S", "4c", 0.4097, 0.25, 0.0684]], "relaxed_in": "r²SCAN", "starting_structure": "a calculated one from the Open Quantum Materials Database"}, "values": {"host_band_gap_eV": 1.88, "stable_charges": [0, -1], "transition_levels": [{"charges": "0/-1", "above_valence_band_eV": 0.04, "below_conduction_band_eV": 1.85, "kind": "shallow acceptor"}], "formation_energy_with_fermi_level_at_valence_band_top_eV": {"0": 0.71, "-1": 0.75}, "formation_energy_with_fermi_level_in_mid_gap_eV": -0.19, "growth_for_these_energies": {"favours_the_defect": "most", "chemical_potentials_from_elements_at_0_K_eV": {"K": -2.57, "Ba": -4.89}, "in_equilibrium_with": ["the phases into which the crystal would decompose, in its place", "solid BaAg₂S₂ from our own calculations", "solid Ba₃Sc₂S₆ from our own calculations", "solid BaAgSc₃S₆ from the Materials Project", "solid KAg₅S₃ from the Materials Project", "solid Ba₂Ag₈S₇ from the Materials Project"]}}, "ground_state": {"method": "r²SCAN", "program": "our DFT code", "energy_above_hull_meV_per_atom": 22, "magnetic_order": "none"}, "notes_on_the_results": {"notes": ["Aligned by the mean electrostatic potential, HSE06's valence-band top lies 0.40 eV below r²SCAN's, and its conduction-band bottom 0.23 eV above r²SCAN's, whose gap is 1.26 eV with the supercell's settings. Unless it is said below, a deep level stays put while those edges move, so its depth changes by that edge's shift.", "The level (0/−1) is shallow: no deeper state of its hole was found by a search that began in PBEsol, and a hydrogen-like model with a calculated band mass of 0.74 free-electron masses binds it by roughly 0.035 eV.", "At a charge of −1, it has 7 S at 3.17 to 3.38 Å and 3 Ag at 3.59 to 3.76 Å, where Ba had 7 S at 3.13 to 3.34 Å and 3 Ag at 3.59 to 3.77 Å.", "These energies put the crystal 22 meV per atom above its competing phases of other formulas, which is within the functional's error, so it is taken as level with them, which narrows the chemical potentials' range or fixes them.", "With the Fermi level at the valence-band top, the formation energy is 1.63 eV at a charge of +1. By these runs that charge is never stable, and in a larger cell the defect may not keep it.", "With the Fermi level less than 1.13 eV below the conduction-band bottom its energy is below zero, so it would form until it had pushed the Fermi level back."]}, "run_times": {"this_property": ["Our DFT code, r²SCAN single point (24 atoms, 20 k-points): 15 s on 4 vCPUs (Intel Xeon).", "Our DFT code, HSE06 single point (24 atoms, 32 k-points): 2.3 min on 32 vCPUs (Intel Xeon).", "Our DFT code, r²SCAN single point with band energies (24 atoms, 63 k-points, bands at 4 k-points): 12 s on 16 vCPUs (Intel Xeon).", "Our DFT code, r²SCAN DFPT Γ-point phonons, permittivity and Born charges with their ground state (24 atoms, 48 k-points, further k-points of its own for the field's response): 4.8 min on 16 vCPUs (Intel Xeon).", "pydefect, finite-size charge corrections, 12 runs: 2 to 3 s each on 4 vCPUs, summing to 26 s.", "Its runs, timed or not, include those on the perfect crystal, and any on an element, but not those behind its hull of competing phases."]}}